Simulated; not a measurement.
{"property": "hyperfine couplings of a paramagnetic defect, as ESR and ENDOR would see them", "host": "monoclinic ZrO₂", "formula": "ZrO2", "defect": "Si on a site of Zr next to a vacancy of O", "symbol": "Si_Zr–v_O", "charge": -1, "spin_S": "1/2", "lies_on": "site 2 of O's 2 kinds (3 Zr at a mean 2.09 Å in the crystal)", "method": "Every coupling is calculated by DFT, and not measured, in the plane-wave PAW program VASP 6.6.1 (a patched build), with the tensors as in Szász, Hornos, Marsman and Gali (Phys. Rev. B 88, 075202). Each is under its method's name: the screened hybrid HSE06; DD-PBE0, an unscreened hybrid with a share of 1/ε∞ = 0.206 of exact exchange (with ε∞ from r²SCAN in our DFT code); the meta-GGA r²SCAN; or the GGA PBEsol. With less exact exchange a trapped carrier tends to spread further. The cell has 144 sites, on r²SCAN's lattice from our DFT code, with the Γ point alone, a cutoff of 400 eV and the PAW files O, Si_GW and Zr_sv_GW. The starting structure and the spin came from an earlier search over sites, shapes and spins, in r²SCAN and HSE06 in our DFT code. HSE06 relaxed it at that spin, aiming at forces under 0.05 eV/Å. Each method was then made self-consistent at that one structure and spin, from HSE06's orbitals. The contact term includes VASP's perturbative term for the core's polarisation at O, which VASP finds with a GGA's potential in every method. It leaves out the frozen core's polarisation at Si and Zr. The calculation is scalar-relativistic, with no spin–orbit coupling, and so has no g shift and no orbital term. It has no vibrations either. Nuclear spins, moments and abundances are from EasySpin's table, after Stone (IAEA INDC(NDS)-0658 and 0650).", "lab_check": "For nuclei other than transition-metal guests' own, the method passed its check against 73 measured couplings of 45 centres: HSE06's median error in a coupling's size was 7%, with 65 within 30%. DD-PBE0's was 7%, r²SCAN's 10% and PBEsol's 19%. HSE06's median error in 16 measured quadrupole couplings' sizes was 8%, and 58 of 71 centres had the point group of their source's model. Signs weren't checked, and many of the measured values were read from abstracts or from others' tables. Another 8 measured centres have no finished calculation.", "known_error": "In tests in HSE06 on a few centres, the largest coupling of the atom with the most spin changed by up to 7% in a cell twice as large (5 centres, in SiC, AlN, Si₃N₄ and HfO₂), by up to 3% with a higher cutoff and finer grids (9 centres), and by under 1% when relaxed further (10). In the first two of those tests, weaker couplings changed by up to 11% and 6%. All of those were at the Γ point. For five more centres in smaller cells of InGaZnO₄, In₂O₃ and ZnO, three of them at a mean-value point, the higher cutoff and finer grids changed none by over 4%. In narrower gaps the spin reaches further, and the errors are larger: for Se⁺ in Si, in PBEsol, 512 sites on a mesh changed the nearest Si's coupling by about 20%, and a weaker one by over a factor of two. Each PAW file was tested on a few small radicals or free ions, against all-electron X2C in PySCF in the same functional, with the coupling's operator by our own code. Each isotope below has VASP's error in a for the worst test with s-like spin, and for the worst with pure p or d spin, whose a comes from polarisation alone, where there was such a test. Those errors are percentages of the all-electron HSE06 value, and a positive one lies on the side away from zero. With p or d spin, much of r²SCAN's and PBEsol's difference from HSE06 in a is this error in the core's treatment, so b and the atoms' spins compare the functionals more fairly. The field gradients weren't tested in that way. Quadrupole couplings of B, Zn, Ga, Ge and In may be somewhat off. Searching 61 defects again, with three times the random moves, found a lower state at 7 of their 183 stable charges (4%).", "definitions": "Couplings are for H = S·A·I, with the state's whole spin S, and include the sign of the isotope's magnetic moment. The isotropic part a is the contact term. The axial part b is half of the dipolar principal value of largest size, so an axial tensor has a + 2b along its axis and a − b across it. At g = 2, 28.0 MHz splits a line by 1 mT. Vzz is the electric field gradient's principal value of largest size, and η is |Vxx − Vyy|/|Vzz|. In the methods other than HSE06, b and Vzz are from the principal values whose axes lie nearest to HSE06's. An atom's spin is the net spin, in electrons, of all the space that is nearer to it than to any other atom, so a vacancy's is shared among its neighbours. The parts by angular momentum are those within its PAW sphere, which misses much of a diffuse orbital and can take in some of a neighbour's. Places are in Å from the defect's middle. They and the axes are in the Cartesian frame of the primitive cell below. A small v is a vacancy.", "notes": ["A small a of Zr is rough, and wasn't used in finding the point group. The couplings were calculated with VASP's fine grid doubled. "], "structure_in_HSE06": {"in_words": "One Si lies 0.87 Å from a 7-fold site of Zr, with 2 O at 1.69 to 1.72 Å and 1 Zr at 2.77 Å. A 3-fold site of O is empty, 1.43 Å from the Si.", "atoms_as_element_x_y_z_spin": ["Si 0.44 -0.56 0.06 0.48", "O 0.02 -1.95 0.94 0.04", "O 0.46 -1.22 -1.53 0.03", "Zr -1.65 2.12 0.68 0.04", "Zr -1.25 -0.11 -2.08 0.18", "O -2.64 1.05 -0.97 0.03", "O -0.84 1.36 2.49 0.00", "O -0.01 1.39 -2.66 0.00", "O 0.12 3.10 0.88 0.00", "O 2.08 1.09 1.78 0.04", "O 2.54 1.16 -1.07 0.02", "O 3.02 -1.77 -0.92 0.02", "O -2.32 -1.68 -0.77 0.02"]}, "spin_on_all_atoms_by_element": {"HSE06": {"O": 0.25, "Si": 0.48, "Zr": 0.27}, "DD-PBE0": {"O": 0.25, "Si": 0.48, "Zr": 0.27}, "r²SCAN": {"O": 0.25, "Si": 0.48, "Zr": 0.27}, "PBEsol": {"O": 0.26, "Si": 0.45, "Zr": 0.29}}, "isotopes": {"²⁹Si": {"I": "1/2", "γ/2π_MHz/T": -8.465, "natural_abundance_percent": 4.6832, "tests_on_radicals": {"with s-like spin": {"all_electron_a_in_HSE06_MHz": -416, "VASP's_error_percent": {"HSE06": 1, "r²SCAN": -5, "PBEsol": 2}}, "with pure p spin": {"all_electron_a_in_HSE06_MHz": -145, "VASP's_error_percent": {"HSE06": 3, "r²SCAN": -15, "PBEsol": 8}}, "VASP's_error_in_b_in_HSE06_percent": -1}}, "¹⁷O": {"I": "5/2", "γ/2π_MHz/T": -5.774, "Q_barn": -0.0256, "natural_abundance_percent": 0.038, "tests_on_radicals": {"with s-like spin": {"all_electron_a_in_HSE06_MHz": -275, "VASP's_error_percent": {"HSE06": 3, "r²SCAN": 15, "PBEsol": 6}}, "with pure p spin": {"all_electron_a_in_HSE06_MHz": -58.8, "VASP's_error_percent": {"HSE06": 5, "r²SCAN": 69, "PBEsol": 19}}, "VASP's_error_in_b_in_HSE06_percent": 2}}, "⁹¹Zr": {"I": "5/2", "γ/2π_MHz/T": -3.975, "Q_barn": -0.176, "natural_abundance_percent": 11.22, "tests_on_radicals": {"with pure d spin": {"all_electron_a_in_HSE06_MHz": 241, "VASP's_error_percent": {"HSE06": 16, "r²SCAN": 58}}, "with s-like spin": {"all_electron_a_in_HSE06_MHz": -255, "VASP's_error_percent": {"HSE06": -12, "r²SCAN": -9, "PBEsol": -10}}, "VASP's_error_in_b_in_HSE06_percent": 0}}}, "about_the_shells": "No symmetry was imposed on the runs. The approximate point group has those of the crystal's operations that keep the nearby atoms within 0.07 Å (0.2 Å in a flexible network, if its bonds match), and the main spins and their couplings within 15%, in HSE06 or on a mesh if one was run. Spins and tensors are averaged over it, since the supercell and its k-point often have less symmetry than the defect. Where they split like nuclei by more than that, the group found is too low. A shell is the nuclei of one element that lie about as far from the defect's middle and whose principal values match within about 5% of the largest, by symmetry or by chance. Its values are their mean, and its place, neighbours and axis are those of one of them. Only the defect's own atoms, those with the most spin and the most strongly coupled are given, and none that lies nearly as close to the defect's image in the next cell. The values are for one frozen structure, whose spin can be gathered on fewer atoms than ESR finds. A real centre that hops or tunnels between like distortions shows their average, and one on another of the host's sites may differ.", "approximate_point_group": "C1", "shells": [{"nucleus": "²⁹Si", "count": 1, "role": "the defect's own and the one with the most spin in HSE06", "place_Å": "0.44 -0.56 0.07", "neighbours": "2 O at 1.69 to 1.72 Å and 1 Zr at 2.77 Å", "spin_on_each_atom": {"HSE06": 0.484, "DD-PBE0": 0.481, "r²SCAN": 0.48, "PBEsol": 0.445}, "spin_in_its_sphere_in_HSE06": {"s": 0.077, "p": 0.161, "d": 0.004}, "isotropic_a_MHz": {"HSE06": -699, "DD-PBE0": -689, "r²SCAN": -726, "PBEsol": -617}, "axial_b_MHz": {"HSE06": -60.0, "DD-PBE0": -59.4, "r²SCAN": -60.1, "PBEsol": -53.2}, "principal_values_in_HSE06_MHz": [-819, -645, -634], "axis_of_b_in_HSE06": "0.93 0.22 0.30"}, {"nucleus": "¹⁷O", "count": 1, "place_Å": "0.02 -1.95 0.94", "from_the_nearest_atom_with_the_most_spin_Å": 1.69, "neighbours": "1 Si at 1.69 Å and 2 Zr at 2.10 to 2.22 Å", "spin_on_each_atom": {"HSE06": 0.038, "DD-PBE0": 0.039, "r²SCAN": 0.038, "PBEsol": 0.038}, "spin_in_its_sphere_in_HSE06": {"s": 0.003, "p": 0.023}, "isotropic_a_MHz": {"HSE06": -27.3, "DD-PBE0": -26.8, "r²SCAN": -30.3, "PBEsol": -23.5}, "core's_part_of_a_in_HSE06_MHz": 3.8, "axial_b_MHz": {"HSE06": -6.11, "DD-PBE0": -6.08, "r²SCAN": -6.01, "PBEsol": -5.39}, "principal_values_in_HSE06_MHz": [-39.5, -21.9, -20.4], "axis_of_b_in_HSE06": "0.84 0.54 -0.06", "quadrupole_coupling_eQVzz/h_MHz": {"HSE06": -2.95, "DD-PBE0": -2.92, "r²SCAN": -2.85, "PBEsol": -2.75}, "η_in_HSE06": 0.69}, {"nucleus": "¹⁷O", "count": 1, "place_Å": "2.08 1.09 1.78", "from_the_nearest_atom_with_the_most_spin_Å": 2.89, "neighbours": "3 Zr at 2.06 to 2.12 Å", "spin_on_each_atom": {"HSE06": 0.039, "DD-PBE0": 0.039, "r²SCAN": 0.039, "PBEsol": 0.037}, "spin_in_its_sphere_in_HSE06": {"s": 0.004, "p": 0.015}, "isotropic_a_MHz": {"HSE06": -31.7, "DD-PBE0": -31.3, "r²SCAN": -33.8, "PBEsol": -28.2}, "core's_part_of_a_in_HSE06_MHz": 2.02, "axial_b_MHz": {"HSE06": -3.22, "DD-PBE0": -3.21, "r²SCAN": -3.37, "PBEsol": -2.99}, "principal_values_in_HSE06_MHz": [-38.1, -28.5, -28.4], "axis_of_b_in_HSE06": "0.50 0.60 0.62", "quadrupole_coupling_eQVzz/h_MHz": {"HSE06": 1.02, "DD-PBE0": 0.99, "r²SCAN": 0.95, "PBEsol": 0.79}, "η_in_HSE06": 0.43}, {"nucleus": "⁹¹Zr", "count": 1, "place_Å": "-1.25 -0.11 -2.08", "from_the_nearest_atom_with_the_most_spin_Å": 2.77, "neighbours": "6 O at 2.03 to 2.31 Å and 1 Si at 2.77 Å", "spin_on_each_atom": {"HSE06": 0.184, "DD-PBE0": 0.183, "r²SCAN": 0.181, "PBEsol": 0.169}, "spin_in_its_sphere_in_HSE06": {"s": 0.018, "p": 0.004, "d": 0.115, "f": 0.001}, "isotropic_a_MHz": {"r²SCAN": -15.8}, "axial_b_MHz": {"HSE06": -10.0, "DD-PBE0": -9.99, "r²SCAN": -9.28, "PBEsol": -9.5}, "principal_values_in_HSE06_MHz": [-29.8, 5.29, -4.87], "axis_of_b_in_HSE06": "0.27 0.28 0.92", "quadrupole_coupling_eQVzz/h_MHz": {"HSE06": -32.0, "DD-PBE0": -31.9, "r²SCAN": -32.1, "PBEsol": -31.2}, "η_in_HSE06": 0.88}, {"nucleus": "¹⁷O", "count": 1, "place_Å": "2.54 1.16 -1.07", "from_the_nearest_atom_with_the_most_spin_Å": 2.95, "neighbours": "3 Zr at 2.06 to 2.15 Å", "spin_on_each_atom": {"HSE06": 0.02, "DD-PBE0": 0.02, "r²SCAN": 0.019, "PBEsol": 0.019}, "spin_in_its_sphere_in_HSE06": {"s": 0.001, "p": 0.004}, "isotropic_a_MHz": {"HSE06": -12.4, "DD-PBE0": -12.2, "r²SCAN": -13.5, "PBEsol": -10.4}, "core's_part_of_a_in_HSE06_MHz": 0.49, "axial_b_MHz": {"HSE06": -1.14, "DD-PBE0": -1.13, "r²SCAN": -1.22, "PBEsol": -0.89}, "principal_values_in_HSE06_MHz": [-14.7, -11.3, -11.2], "axis_of_b_in_HSE06": "0.46 0.71 -0.54", "quadrupole_coupling_eQVzz/h_MHz": {"HSE06": -0.87, "DD-PBE0": -0.89, "r²SCAN": -0.95, "PBEsol": -0.97}, "η_in_HSE06": 0.52}, {"nucleus": "⁹¹Zr", "count": 1, "place_Å": "-1.65 2.12 0.68", "from_the_nearest_atom_with_the_most_spin_Å": 3.45, "neighbours": "6 O at 2.03 to 2.20 Å", "spin_on_each_atom": {"HSE06": 0.037, "DD-PBE0": 0.038, "r²SCAN": 0.033, "PBEsol": 0.041}, "spin_in_its_sphere_in_HSE06": {"s": 0.004, "p": 0.001, "d": 0.016}, "isotropic_a_MHz": {"HSE06": -10.3, "DD-PBE0": -10.4, "r²SCAN": -8.14, "PBEsol": -12.5}, "axial_b_MHz": {"HSE06": -2.17, "DD-PBE0": -2.22, "r²SCAN": -1.85, "PBEsol": -2.32}, "principal_values_in_HSE06_MHz": [-14.7, -9.33, -6.97], "axis_of_b_in_HSE06": "0.76 -0.63 -0.19", "quadrupole_coupling_eQVzz/h_MHz": {"HSE06": -67.8, "DD-PBE0": -67.6, "r²SCAN": -67.5, "PBEsol": -66.4}, "η_in_HSE06": 0.46}, {"nucleus": "⁹¹Zr", "count": 1, "place_Å": "-1.66 -3.19 0.64", "from_the_nearest_atom_with_the_most_spin_Å": 3.41, "neighbours": "7 O at 2.04 to 2.29 Å", "spin_on_each_atom": {"HSE06": 0.011, "DD-PBE0": 0.012, "r²SCAN": 0.013, "PBEsol": 0.015}, "spin_in_its_sphere_in_HSE06": {"s": 0.002, "d": 0.009}, "isotropic_a_MHz": {"DD-PBE0": -9.11, "r²SCAN": -8.34, "PBEsol": -9.27}, "axial_b_MHz": {"HSE06": -0.98, "DD-PBE0": -1.0, "r²SCAN": -0.91, "PBEsol": -1.06}, "principal_values_in_HSE06_MHz": [-11.8, -9.3, -8.33], "axis_of_b_in_HSE06": "0.72 0.65 0.24", "quadrupole_coupling_eQVzz/h_MHz": {"HSE06": -21.3, "DD-PBE0": -21.2, "r²SCAN": -21.1, "PBEsol": -20.6}, "η_in_HSE06": 0.16}, {"nucleus": "¹⁷O", "count": 1, "place_Å": "0.46 -1.22 -1.53", "from_the_nearest_atom_with_the_most_spin_Å": 1.72, "neighbours": "1 Si at 1.72 Å and 2 Zr at 2.11 to 2.15 Å", "spin_on_each_atom": {"HSE06": 0.028, "DD-PBE0": 0.028, "r²SCAN": 0.029, "PBEsol": 0.027}, "spin_in_its_sphere_in_HSE06": {"s": 0.001, "p": 0.003}, "isotropic_a_MHz": {"HSE06": -7.44, "DD-PBE0": -7.65, "r²SCAN": -12.1, "PBEsol": -7.6}, "core's_part_of_a_in_HSE06_MHz": 0.5, "axial_b_MHz": {"HSE06": -2.02, "DD-PBE0": -2.01, "r²SCAN": -1.89, "PBEsol": -1.8}, "principal_values_in_HSE06_MHz": [-11.5, -6.29, -4.56], "axis_of_b_in_HSE06": "0.86 0.36 0.37", "quadrupole_coupling_eQVzz/h_MHz": {"HSE06": -2.44, "DD-PBE0": -2.41, "r²SCAN": -2.37, "PBEsol": -2.22}, "η_in_HSE06": 0.87}], "agreement_between_methods": {"about": "Each is against HSE06. The overlap is 1 − Σ|s − s′|/Σ(|s| + |s′|) over all atoms, and is 1 where their spins are the same. The counts and the mean are over the shells above that have a principal value of 5 MHz or more in HSE06, and the mean is of the changes' sizes, in the principal value whose axis lies nearest to that of HSE06's largest. DD-PBE0 has nearly HSE06's share of exact exchange in this host, so their agreement is little test.", "DD-PBE0": {"overlap_of_the_atoms'_spins": 0.99, "shells_with_the_same_sign_of_a": "8 of 8", "same_strongest_shell": true, "mean_change_in_the_largest_principal_value_percent": 2}, "r²SCAN": {"overlap_of_the_atoms'_spins": 0.98, "shells_with_the_same_sign_of_a": "8 of 8", "same_strongest_shell": true, "mean_change_in_the_largest_principal_value_percent": 14}, "PBEsol": {"overlap_of_the_atoms'_spins": 0.94, "shells_with_the_same_sign_of_a": "8 of 8", "same_strongest_shell": true, "mean_change_in_the_largest_principal_value_percent": 10}}, "host_crystal": {"space_group": "P2_1/c", "primitive_cell_Å": ["5.1534 0.0000 -0.0098", "0.0000 5.2249 0.0000", "-0.8617 0.0000 5.2606"], "supercell_matrix": [[-1, -2, -1], [1, -2, 1], [-2, 1, 1]], "nearest_image_Å": 12.5}, "run_times": ["a rough start in PBEsol or PBEsol+U, an HSE06 relaxation, and the couplings in HSE06 and then in the three other methods, in VASP (143 atoms): 9,664 s on 16 vCPUs (AMD EPYC)."]}